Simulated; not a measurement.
{"material": "amorphous InLuO₃ on GaN", "family": "amorphous insulators on GaN and silicon carbide", "design": {"channel": "GaN", "host": "Lu", "guest": "In", "share": 0.5, "nitrogen": 0}, "what": "one periodic stack of amorphous InLuO₃ and GaN(0001), with two interfaces", "formula": "Ga120In23Lu23H18N120O78", "method": "Quenched from the melt with the learned potential PET-MAD, and partly relaxed in r²SCAN with the channel's inner planes held. The barriers use this stack's line-up, HSE06 edges for the channel, and dielectric-dependent PBE0 edges for the vibrating glass. The channel is two mirrored halves, whose backs are capped with hydrogen and face each other across a gap.", "check_against_measurements": {"summary": "Barriers for holes were compared with 18 photoemission values from three groups, mostly of simple oxides on GaN. A change of insulator within one group's values was 0.63 eV off, against 1.03 eV for predicting no change, but among the metal oxides alone it was hardly better than predicting no change. Barriers for electrons failed the same check (1.6 eV off, no better than no change), and oxynitrides, the interface's own dipole and the other properties are unchecked.", "properties": {"barrier for holes": {"bar": "missed, with an error in a change of 0.63 eV, where 0.5 was allowed and predicting no change gives 1.03", "least_change_taken_as_resolved": "0.65 eV"}}, "failed": {"barrier for electrons": "an error in a change of 1.63 eV, against a bar of 0.50 and 1.60 for predicting no change"}}, "known_limit": "Against 12 measured cases on GaN and SiC, ten of this method's conduction edges were within about 0.8 eV, as often high as low. MgO's was about 3 eV too low, and that of an oxide of Al and Ti 1.5 eV too high. So a change in the barrier for electrons between insulators was no better than predicting none.", "caveats": ["By our own rule, a cell is partly crystallised if its cations' strongest Bragg peak is over half a perfect crystal's. Glassy ones have 0.15 to 0.4 of it, and some lie between.", "The hybrid's gaps of these glasses can miss those of real films by about 2 eV either way. Silica's is 9.9 eV against a measured 8.9 (Afanas'ev and Stesmans, 2000), and MgO's barriers on GaN are 2.3 eV for holes and 0.1 for electrons, against a measured 1.2 and 2.8 (Supardan and colleagues, 2019)."], "quench_ps": 13.8, "partly_crystallised": false, "strongest_bragg_peak_of_the_cations": 0.244, "barriers_ev": {"electrons": -0.426, "holes": 0.951}, "r2scan_gap_at_one_k_point_ev": 1.45, "largest_force_left_ev_angstrom": 0.035, "structure_from_learned_potential": {"lattice_angstrom": [[9.567, 5.524, 0.0], [-9.567, 5.524, 0.0], [0.0, 0.0, 47.311]], "sites_fractional": [["Ga", 0.002, 0.5041, 0.5921], ["Ga", 0.1679, 0.8344, 0.5918], ["Ga", 0.0012, 0.0044, 0.5914], ["Ga", 0.1684, 0.3392, 0.5921], ["Ga", 0.3324, 0.6687, 0.5937], ["Ga", 0.3342, 0.1676, 0.5935], ["Ga", 0.4996, 0.5025, 0.593], ["Ga", 0.6685, 0.8369, 0.5926], ["Ga", 0.5008, 0.0027, 0.5934], ["Ga", 0.667, 0.3354, 0.5921], ["Ga", 0.8346, 0.6699, 0.5931], ["Ga", 0.8325, 0.1668, 0.5918], ["N", 0.1683, 0.6682, 0.5788], ["N", 0.3346, 0.0026, 0.5796], ["N", 0.1699, 0.1714, 0.5796], ["N", 0.3352, 0.5042, 0.5792], ["N", 0.5002, 0.8353, 0.5801], ["N", 0.4985, 0.3346, 0.5799], ["N", 0.668, 0.6694, 0.5796], ["N", 0.8331, 0.0012, 0.5786], ["N", 0.6653, 0.1679, 0.5789], ["N", 0.835, 0.5041, 0.5792], ["N", 0.0009, 0.8359, 0.5794], ["N", 0.9997, 0.3355, 0.5793], ["Ga", 0.1672, 0.6666, 0.5379], ["Ga", 0.3339, 0.0006, 0.5382], ["Ga", 0.1676, 0.1675, 0.5381], ["Ga", 0.3339, 0.5009, 0.5381], ["Ga", 0.4998, 0.8334, 0.5385], ["Ga", 0.4996, 0.3334, 0.5383], ["Ga", 0.667, 0.667, 0.5383], ["Ga", 0.833, 0.9999, 0.5377], ["Ga", 0.6662, 0.1666, 0.538], ["Ga", 0.8337, 0.5007, 0.5381], ["Ga", 0.9999, 0.8332, 0.5381], ["Ga", 1.0, 0.3336, 0.538], ["N", 0.0, 0.5, 0.5246], ["N", 0.1667, 0.8333, 0.5246], ["N", 0.0, 0.0, 0.5246], ["N", 0.1667, 0.3333, 0.5246], ["N", 0.3333, 0.6667, 0.5246], ["N", 0.3333, 0.1667, 0.5246], ["N", 0.5, 0.5, 0.5246], ["N", 0.6667, 0.8333, 0.5246], ["N", 0.5, 0.0, 0.5246], ["N", 0.6667, 0.3333, 0.5246], ["N", 0.8333, 0.6667, 0.5246], ["N", 0.8333, 0.1667, 0.5246], ["Ga", 0.0, 0.5, 0.4833], ["Ga", 0.1667, 0.8333, 0.4833], ["Ga", 0.0, 0.0, 0.4833], ["Ga", 0.1667, 0.3333, 0.4833], ["Ga", 0.3333, 0.6667, 0.4833], ["Ga", 0.3333, 0.1667, 0.4833], ["Ga", 0.5, 0.5, 0.4833], ["Ga", 0.6667, 0.8333, 0.4833], ["Ga", 0.5, 0.0, 0.4833], ["Ga", 0.6667, 0.3333, 0.4833], ["Ga", 0.8333, 0.6667, 0.4833], ["Ga", 0.8333, 0.1667, 0.4833], ["N", 0.1667, 0.6667, 0.4697], ["N", 0.3333, 1.0, 0.4697], ["N", 0.1667, 0.1667, 0.4697], ["N", 0.3333, 0.5, 0.4697], ["N", 0.5, 0.8333, 0.4697], ["N", 0.5, 0.3333, 0.4697], ["N", 0.6667, 0.6667, 0.4697], ["N", 0.8333, 1.0, 0.4697], ["N", 0.6667, 0.1667, 0.4697], ["N", 0.8333, 0.5, 0.4697], ["N", 0.0, 0.8333, 0.4697], ["N", 1.0, 0.3333, 0.4697], ["Ga", 0.1667, 0.6667, 0.4284], ["Ga", 0.3333, 1.0, 0.4284], ["Ga", 0.1667, 0.1667, 0.4284], ["Ga", 0.3333, 0.5, 0.4284], ["Ga", 0.5, 0.8333, 0.4284], ["Ga", 0.5, 0.3333, 0.4284], ["Ga", 0.6667, 0.6667, 0.4284], ["Ga", 0.8333, 1.0, 0.4284], ["Ga", 0.6667, 0.1667, 0.4284], ["Ga", 0.8333, 0.5, 0.4284], ["Ga", 0.0, 0.8333, 0.4284], ["Ga", 1.0, 0.3333, 0.4284], ["N", 0.0, 0.5, 0.4148], ["N", 0.1667, 0.8333, 0.4148], ["N", 0.0, 0.0, 0.4148], ["N", 0.1667, 0.3333, 0.4148], ["N", 0.3333, 0.6667, 0.4148], ["N", 0.3333, 0.1667, 0.4148], ["N", 0.5, 0.5, 0.4148], ["N", 0.6667, 0.8333, 0.4148], ["N", 0.5, 0.0, 0.4148], ["N", 0.6667, 0.3333, 0.4148], ["N", 0.8333, 0.6667, 0.4148], ["N", 0.8333, 0.1667, 0.4148], ["Ga", 0.0, 0.5, 0.3735], ["Ga", 0.1667, 0.8333, 0.3735], ["Ga", 0.0, 0.0, 0.3735], ["Ga", 0.1667, 0.3333, 0.3735], ["Ga", 0.3333, 0.6667, 0.3735], ["Ga", 0.3333, 0.1667, 0.3735], ["Ga", 0.5, 0.5, 0.3735], ["Ga", 0.6667, 0.8333, 0.3735], ["Ga", 0.5, 0.0, 0.3735], ["Ga", 0.6667, 0.3333, 0.3735], ["Ga", 0.8333, 0.6667, 0.3735], ["Ga", 0.8333, 0.1667, 0.3735], ["N", 0.1667, 0.6667, 0.3599], ["N", 0.3333, 1.0, 0.3599], ["N", 0.1667, 0.1667, 0.3599], ["N", 0.3333, 0.5, 0.3599], ["N", 0.5, 0.8333, 0.3599], ["N", 0.5, 0.3333, 0.3599], ["N", 0.6667, 0.6667, 0.3599], ["N", 0.8333, 1.0, 0.3599], ["N", 0.6667, 0.1667, 0.3599], ["N", 0.8333, 0.5, 0.3599], ["N", 0.0, 0.8333, 0.3599], ["N", 1.0, 0.3333, 0.3599], ["H", 0.3333, 1.0, 0.3384], ["H", 0.1667, 0.1667, 0.3384], ["H", 0.3333, 0.5, 0.3384], ["H", 0.5, 0.8333, 0.3384], ["H", 0.6667, 0.6667, 0.3384], ["H", 0.6667, 0.1667, 0.3384], ["H", 0.8333, 0.5, 0.3384], ["H", 0.0, 0.8333, 0.3384], ["H", 1.0, 0.3333, 0.3384], ["Ga", 0.0031, 0.5024, 0.9989], ["Ga", 0.1683, 0.8368, 0.9999], ["Ga", 0.0032, 0.0039, 0.9988], ["Ga", 0.1645, 0.3363, 0.0019], ["Ga", 0.3349, 0.6682, 1.0], ["Ga", 0.3363, 0.1741, 0.0023], ["Ga", 0.5078, 0.5078, 0.0017], ["Ga", 0.6706, 0.8363, 1.0], ["Ga", 0.5065, 0.004, 0.0005], ["Ga", 0.6686, 0.3342, 0.9988], ["Ga", 0.8376, 0.6722, 0.9985], ["Ga", 0.8368, 0.1705, 0.9983], ["N", 0.1682, 0.6697, 0.0132], ["N", 0.3373, 0.0039, 0.013], ["N", 0.1667, 0.1691, 0.0142], ["N", 0.3364, 0.503, 0.014], ["N", 0.5029, 0.8354, 0.0133], ["N", 0.5059, 0.339, 0.0142], ["N", 0.6738, 0.6732, 0.0139], ["N", 0.8362, 0.0043, 0.0128], ["N", 0.6711, 0.1696, 0.0134], ["N", 0.8359, 0.5038, 0.0123], ["N", 0.0027, 0.837, 0.0132], ["N", 0.9979, 0.3359, 0.0139], ["Ga", 0.1665, 0.6667, 0.0545], ["Ga", 0.3338, 1.0, 0.0547], ["Ga", 0.1659, 0.1664, 0.0551], ["Ga", 0.3338, 0.5005, 0.055], ["Ga", 0.5005, 0.8335, 0.0547], ["Ga", 0.5016, 0.3343, 0.0551], ["Ga", 0.6684, 0.668, 0.055], ["Ga", 0.834, 0.0011, 0.0542], ["Ga", 0.6679, 0.1675, 0.0545], ["Ga", 0.8338, 0.5007, 0.054], ["Ga", 0.0, 0.8337, 0.0544], ["Ga", 0.9989, 0.3335, 0.0549], ["N", 0.0, 0.5, 0.0684], ["N", 0.1667, 0.8333, 0.0684], ["N", 0.0, 0.0, 0.0684], ["N", 0.1667, 0.3333, 0.0684], ["N", 0.3333, 0.6667, 0.0684], ["N", 0.3333, 0.1667, 0.0684], ["N", 0.5, 0.5, 0.0684], ["N", 0.6667, 0.8333, 0.0684], ["N", 0.5, 0.0, 0.0684], ["N", 0.6667, 0.3333, 0.0684], ["N", 0.8333, 0.6667, 0.0684], ["N", 0.8333, 0.1667, 0.0684], ["Ga", 0.0, 0.5, 0.1098], ["Ga", 0.1667, 0.8333, 0.1098], ["Ga", 0.0, 0.0, 0.1098], ["Ga", 0.1667, 0.3333, 0.1098], ["Ga", 0.3333, 0.6667, 0.1098], ["Ga", 0.3333, 0.1667, 0.1098], ["Ga", 0.5, 0.5, 0.1098], ["Ga", 0.6667, 0.8333, 0.1098], ["Ga", 0.5, 0.0, 0.1098], ["Ga", 0.6667, 0.3333, 0.1098], ["Ga", 0.8333, 0.6667, 0.1098], ["Ga", 0.8333, 0.1667, 0.1098], ["N", 0.1667, 0.6667, 0.1233], ["N", 0.3333, 1.0, 0.1233], ["N", 0.1667, 0.1667, 0.1233], ["N", 0.3333, 0.5, 0.1233], ["N", 0.5, 0.8333, 0.1233], ["N", 0.5, 0.3333, 0.1233], ["N", 0.6667, 0.6667, 0.1233], ["N", 0.8333, 1.0, 0.1233], ["N", 0.6667, 0.1667, 0.1233], ["N", 0.8333, 0.5, 0.1233], ["N", 0.0, 0.8333, 0.1233], ["N", 1.0, 0.3333, 0.1233], ["Ga", 0.1667, 0.6667, 0.1647], ["Ga", 0.3333, 1.0, 0.1647], ["Ga", 0.1667, 0.1667, 0.1647], ["Ga", 0.3333, 0.5, 0.1647], ["Ga", 0.5, 0.8333, 0.1647], ["Ga", 0.5, 0.3333, 0.1647], ["Ga", 0.6667, 0.6667, 0.1647], ["Ga", 0.8333, 1.0, 0.1647], ["Ga", 0.6667, 0.1667, 0.1647], ["Ga", 0.8333, 0.5, 0.1647], ["Ga", 0.0, 0.8333, 0.1647], ["Ga", 1.0, 0.3333, 0.1647], ["N", 0.0, 0.5, 0.1782], ["N", 0.1667, 0.8333, 0.1782], ["N", 0.0, 0.0, 0.1782], ["N", 0.1667, 0.3333, 0.1782], ["N", 0.3333, 0.6667, 0.1782], ["N", 0.3333, 0.1667, 0.1782], ["N", 0.5, 0.5, 0.1782], ["N", 0.6667, 0.8333, 0.1782], ["N", 0.5, 0.0, 0.1782], ["N", 0.6667, 0.3333, 0.1782], ["N", 0.8333, 0.6667, 0.1782], ["N", 0.8333, 0.1667, 0.1782], ["Ga", 0.0, 0.5, 0.2196], ["Ga", 0.1667, 0.8333, 0.2196], ["Ga", 0.0, 0.0, 0.2196], ["Ga", 0.1667, 0.3333, 0.2196], ["Ga", 0.3333, 0.6667, 0.2196], ["Ga", 0.3333, 0.1667, 0.2196], ["Ga", 0.5, 0.5, 0.2196], ["Ga", 0.6667, 0.8333, 0.2196], ["Ga", 0.5, 0.0, 0.2196], ["Ga", 0.6667, 0.3333, 0.2196], ["Ga", 0.8333, 0.6667, 0.2196], ["Ga", 0.8333, 0.1667, 0.2196], ["N", 0.1667, 0.6667, 0.2331], ["N", 0.3333, 1.0, 0.2331], ["N", 0.1667, 0.1667, 0.2331], ["N", 0.3333, 0.5, 0.2331], ["N", 0.5, 0.8333, 0.2331], ["N", 0.5, 0.3333, 0.2331], ["N", 0.6667, 0.6667, 0.2331], ["N", 0.8333, 1.0, 0.2331], ["N", 0.6667, 0.1667, 0.2331], ["N", 0.8333, 0.5, 0.2331], ["N", 0.0, 0.8333, 0.2331], ["N", 1.0, 0.3333, 0.2331], ["H", 0.3333, 1.0, 0.2547], ["H", 0.1667, 0.1667, 0.2547], ["H", 0.3333, 0.5, 0.2547], ["H", 0.5, 0.8333, 0.2547], ["H", 0.6667, 0.6667, 0.2547], ["H", 0.6667, 0.1667, 0.2547], ["H", 0.8333, 0.5, 0.2547], ["H", 0.0, 0.8333, 0.2547], ["H", 1.0, 0.3333, 0.2547], ["In", 0.2349, 0.0055, 0.8172], ["O", 0.8316, 0.0067, 0.6854], ["O", 0.2149, 0.8168, 0.8521], ["O", 0.3267, 0.9032, 0.7967], ["O", 0.3603, 0.1224, 0.8522], ["Lu", 0.0137, 0.8579, 0.9298], ["O", 0.5209, 0.3568, 0.6891], ["Lu", 0.3822, 0.3903, 0.8226], ["O", 0.7961, 0.059, 0.7443], ["O", 0.5318, 0.8504, 0.6837], ["Lu", 0.966, 0.4997, 0.7156], ["In", 0.3261, 0.9858, 0.6546], ["O", 0.6551, 0.1553, 0.7934], ["O", 0.8817, 0.2333, 0.8446], ["Lu", 0.7817, 0.4776, 0.8162], ["O", 0.6701, 0.8326, 0.9604], ["In", 0.3736, 0.4007, 0.7063], ["O", 0.3323, 0.6572, 0.6328], ["O", 0.2063, 0.0146, 0.9082], ["O", 0.1863, 0.2341, 0.6928], ["O", 0.3093, 0.9428, 0.6984], ["O", 0.013, 0.5044, 0.9595], ["O", 0.679, 0.3514, 0.6305], ["O", 0.1861, 0.3135, 0.8482], ["O", 0.6753, 0.3263, 0.8464], ["O", 0.9712, 0.6982, 0.7285], ["O", 0.4972, 0.0029, 0.6328], ["In", 0.6147, 0.8323, 0.8756], ["Lu", 0.8344, 0.4978, 0.9356], ["In", 0.338, 0.3606, 0.9471], ["Lu", 0.8564, 0.8622, 0.6582], ["O", 0.1565, 0.5369, 0.9026], ["O", 0.0117, 0.6778, 0.9112], ["In", 0.6822, 0.1736, 0.9321], ["Lu", 0.2373, 0.184, 0.8797], ["O", 0.6866, 0.6864, 0.6872], ["In", 0.015, 0.6846, 0.6569], ["O", 0.5242, 0.9521, 0.8543], ["O", 0.1411, 0.6427, 0.6865], ["Lu", 0.5148, 0.6564, 0.774], ["O", 0.4812, 0.1416, 0.7465], ["In", 0.5953, 0.2446, 0.7118], ["O", 0.3448, 0.5597, 0.6892], ["Lu", 0.0365, 0.3415, 0.9275], ["O", 0.6663, 0.9868, 0.9109], ["In", 0.5814, 0.3465, 0.882], ["O", 0.4368, 0.3947, 0.8663], ["O", 0.0411, 0.876, 0.6754], ["Lu", 0.5024, 0.675, 0.656], ["In", 0.9403, 0.1069, 0.8632], ["O", 0.9982, 0.9954, 0.9602], ["Lu", 0.0628, 0.6258, 0.8701], ["O", 0.6788, 0.3258, 0.9604], ["In", 0.9211, 0.831, 0.842], ["Lu", 0.9317, 0.9903, 0.7735], ["O", 0.8466, 0.1722, 0.9584], ["Lu", 0.3445, 0.7636, 0.7055], ["O", 0.8398, 0.5105, 0.6801], ["O", 0.2565, 0.3465, 0.9089], ["O", 0.5174, 0.0105, 0.9607], ["O", 0.8477, 0.3412, 0.9108], ["In", 0.0693, 0.3711, 0.8199], ["Lu", 0.8346, 0.3315, 0.6544], ["O", 0.1759, 0.8255, 0.6305], ["O", 0.9976, 0.0186, 0.63], ["Lu", 0.6835, 0.8767, 0.7191], ["In", 0.1628, 0.177, 0.6509], ["O", 0.0438, 0.0309, 0.7357], ["In", 0.6671, 0.0155, 0.6566], ["O", 0.5048, 0.6791, 0.9083], ["O", 0.8411, 0.6772, 0.959], ["O", 0.0007, 0.3554, 0.7379], ["O", 0.1756, 0.3473, 0.6312], ["O", 0.0723, 0.0245, 0.8553], ["In", 0.1761, 0.6773, 0.9366], ["O", 0.6784, 0.5044, 0.91], ["O", 0.1732, 0.8488, 0.9603], ["Lu", 0.3166, 0.5163, 0.8793], ["O", 0.6854, 0.1775, 0.6839], ["In", 0.4915, 0.3059, 0.7696], ["O", 0.0203, 0.9048, 0.8021], ["O", 0.3343, 0.6776, 0.9612], ["O", 0.4623, 0.671, 0.8511], ["O", 0.9854, 0.1889, 0.7912], ["Lu", 0.6587, 0.4919, 0.6564], ["In", 0.6626, 0.6597, 0.9325], ["Lu", 0.9828, 0.1868, 0.7123], ["O", 0.8252, 0.8328, 0.9096], ["O", 0.323, 0.2089, 0.7966], ["O", 0.8386, 0.6791, 0.633], ["O", 0.5134, 0.519, 0.6319], ["In", 0.6702, 0.14, 0.8368], ["O", 0.7843, 0.9073, 0.8482], ["In", 0.8426, 0.0021, 0.9353], ["O", 0.9965, 0.3512, 0.6825], ["Lu", 0.7456, 0.6066, 0.7262], ["O", 0.3459, 0.8531, 0.9143], ["O", 0.5162, 0.5206, 0.9626], ["Lu", 0.355, 0.7473, 0.8256], ["Lu", 0.503, 0.9704, 0.7727], ["O", 0.8206, 0.1652, 0.6303], ["O", 0.4951, 0.4705, 0.7423], ["O", 0.733, 0.7655, 0.7508], ["In", 0.5001, 0.8289, 0.9375], ["O", 0.3213, 0.1514, 0.6338], ["O", 0.4754, 0.7914, 0.7409], ["Lu", 0.3503, 0.0347, 0.9404], ["O", 0.9852, 0.1501, 0.905], ["O", 0.6743, 0.8448, 0.6325], ["In", 0.1689, 0.4975, 0.6581], ["O", 0.0089, 0.511, 0.6317], ["Lu", 0.8572, 0.2542, 0.7713], ["In", 0.367, 0.9727, 0.8781], ["O", 0.5369, 0.8279, 0.7965], ["O", 0.8958, 0.6368, 0.8453], ["O", 0.5086, 0.1596, 0.9061], ["O", 0.1592, 0.3437, 0.9636], ["O", 0.5981, 0.477, 0.7976], ["O", 0.3354, 0.5249, 0.7981], ["O", 0.9279, 0.43, 0.799], ["In", 0.1086, 0.9055, 0.7167], ["O", 0.1715, 0.5555, 0.8433], ["O", 0.7503, 0.4125, 0.7362], ["O", 0.3429, 0.1915, 0.9634]]}, "structure_after_r2scan": {"lattice_angstrom": [[9.567, 5.524, 0.0], [-9.567, 5.524, 0.0], [0.0, 0.0, 47.311]], "sites_fractional": [["Ga", 0.9994, 0.5008, 0.5924], ["Ga", 0.1652, 0.8313, 0.5923], ["Ga", 0.9988, 0.0011, 0.5917], ["Ga", 0.1664, 0.3361, 0.5924], ["Ga", 0.3296, 0.6654, 0.5939], ["Ga", 0.3322, 0.1647, 0.5938], ["Ga", 0.4974, 0.4995, 0.5928], ["Ga", 0.6659, 0.8334, 0.5925], ["Ga", 0.4984, 0.9998, 0.5933], ["Ga", 0.665, 0.3322, 0.5921], ["Ga", 0.832, 0.6664, 0.5933], ["Ga", 0.8306, 0.1638, 0.5919], ["N", 0.1658, 0.6656, 0.579], ["N", 0.3321, 0.9996, 0.5797], ["N", 0.1678, 0.1685, 0.5798], ["N", 0.3327, 0.5013, 0.5792], ["N", 0.4978, 0.8322, 0.5801], ["N", 0.4965, 0.3317, 0.5798], ["N", 0.666, 0.6666, 0.5795], ["N", 0.8313, 0.9983, 0.5786], ["N", 0.6636, 0.1651, 0.5789], ["N", 0.8331, 0.5012, 0.5793], ["N", 0.9988, 0.833, 0.5796], ["N", 0.9981, 0.3329, 0.5794], ["Ga", 0.1669, 0.6664, 0.538], ["Ga", 0.3335, 0.0003, 0.5383], ["Ga", 0.1674, 0.1673, 0.5383], ["Ga", 0.3335, 0.5006, 0.5382], ["Ga", 0.4995, 0.8331, 0.5386], ["Ga", 0.4993, 0.333, 0.5384], ["Ga", 0.6669, 0.6668, 0.5383], ["Ga", 0.8328, 0.9997, 0.5378], ["Ga", 0.666, 0.1663, 0.538], ["Ga", 0.8336, 0.5006, 0.5382], ["Ga", 0.9996, 0.8329, 0.5382], ["Ga", 0.9998, 0.3335, 0.5381], ["N", 0.0, 0.5, 0.5246], ["N", 0.1667, 0.8333, 0.5246], ["N", 0.0, 0.0, 0.5246], ["N", 0.1667, 0.3333, 0.5246], ["N", 0.3333, 0.6667, 0.5246], ["N", 0.3333, 0.1667, 0.5246], ["N", 0.5, 0.5, 0.5246], ["N", 0.6667, 0.8333, 0.5246], ["N", 0.5, 0.0, 0.5246], ["N", 0.6667, 0.3333, 0.5246], ["N", 0.8333, 0.6667, 0.5246], ["N", 0.8333, 0.1667, 0.5246], ["Ga", 0.0, 0.5, 0.4833], ["Ga", 0.1667, 0.8333, 0.4833], ["Ga", 0.0, 0.0, 0.4833], ["Ga", 0.1667, 0.3333, 0.4833], ["Ga", 0.3333, 0.6667, 0.4833], ["Ga", 0.3333, 0.1667, 0.4833], ["Ga", 0.5, 0.5, 0.4833], ["Ga", 0.6667, 0.8333, 0.4833], ["Ga", 0.5, 0.0, 0.4833], ["Ga", 0.6667, 0.3333, 0.4833], ["Ga", 0.8333, 0.6667, 0.4833], ["Ga", 0.8333, 0.1667, 0.4833], ["N", 0.1667, 0.6667, 0.4697], ["N", 0.3333, 1.0, 0.4697], ["N", 0.1667, 0.1667, 0.4697], ["N", 0.3333, 0.5, 0.4697], ["N", 0.5, 0.8333, 0.4697], ["N", 0.5, 0.3333, 0.4697], ["N", 0.6667, 0.6667, 0.4697], ["N", 0.8333, 1.0, 0.4697], ["N", 0.6667, 0.1667, 0.4697], ["N", 0.8333, 0.5, 0.4697], ["N", 0.0, 0.8333, 0.4697], ["N", 1.0, 0.3333, 0.4697], ["Ga", 0.1667, 0.6667, 0.4284], ["Ga", 0.3333, 1.0, 0.4284], ["Ga", 0.1667, 0.1667, 0.4284], ["Ga", 0.3333, 0.5, 0.4284], ["Ga", 0.5, 0.8333, 0.4284], ["Ga", 0.5, 0.3333, 0.4284], ["Ga", 0.6667, 0.6667, 0.4284], ["Ga", 0.8333, 1.0, 0.4284], ["Ga", 0.6667, 0.1667, 0.4284], ["Ga", 0.8333, 0.5, 0.4284], ["Ga", 0.0, 0.8333, 0.4284], ["Ga", 1.0, 0.3333, 0.4284], ["N", 0.0, 0.5, 0.4148], ["N", 0.1667, 0.8333, 0.4148], ["N", 0.0, 0.0, 0.4148], ["N", 0.1667, 0.3333, 0.4148], ["N", 0.3333, 0.6667, 0.4148], ["N", 0.3333, 0.1667, 0.4148], ["N", 0.5, 0.5, 0.4148], ["N", 0.6667, 0.8333, 0.4148], ["N", 0.5, 0.0, 0.4148], ["N", 0.6667, 0.3333, 0.4148], ["N", 0.8333, 0.6667, 0.4148], ["N", 0.8333, 0.1667, 0.4148], ["Ga", 0.0, 0.5, 0.3735], ["Ga", 0.1667, 0.8333, 0.3735], ["Ga", 0.0, 0.0, 0.3735], ["Ga", 0.1667, 0.3333, 0.3735], ["Ga", 0.3333, 0.6667, 0.3735], ["Ga", 0.3333, 0.1667, 0.3735], ["Ga", 0.5, 0.5, 0.3735], ["Ga", 0.6667, 0.8333, 0.3735], ["Ga", 0.5, 0.0, 0.3735], ["Ga", 0.6667, 0.3333, 0.3735], ["Ga", 0.8333, 0.6667, 0.3735], ["Ga", 0.8333, 0.1667, 0.3735], ["N", 0.1667, 0.6667, 0.3599], ["N", 0.3333, 1.0, 0.3599], ["N", 0.1667, 0.1667, 0.3599], ["N", 0.3333, 0.5, 0.3599], ["N", 0.5, 0.8333, 0.3599], ["N", 0.5, 0.3333, 0.3599], ["N", 0.6667, 0.6667, 0.3599], ["N", 0.8333, 1.0, 0.3599], ["N", 0.6667, 0.1667, 0.3599], ["N", 0.8333, 0.5, 0.3599], ["N", 0.0, 0.8333, 0.3599], ["N", 1.0, 0.3333, 0.3599], ["H", 0.3333, 1.0, 0.3384], ["H", 0.1667, 0.1667, 0.3384], ["H", 0.3333, 0.5, 0.3384], ["H", 0.5, 0.8333, 0.3384], ["H", 0.6667, 0.6667, 0.3384], ["H", 0.6667, 0.1667, 0.3384], ["H", 0.8333, 0.5, 0.3384], ["H", 0.0, 0.8333, 0.3384], ["H", 1.0, 0.3333, 0.3384], ["Ga", 0.0015, 0.4993, 0.9995], ["Ga", 0.167, 0.8335, 1.0], ["Ga", 0.0029, 0.0002, 1.0], ["Ga", 0.1645, 0.3339, 0.0021], ["Ga", 0.3337, 0.6656, 0.0001], ["Ga", 0.335, 0.1704, 0.0022], ["Ga", 0.5056, 0.5042, 0.0012], ["Ga", 0.6674, 0.832, 0.0006], ["Ga", 0.5055, 0.0009, 0.0001], ["Ga", 0.6664, 0.3302, 0.9989], ["Ga", 0.8357, 0.6689, 0.9987], ["Ga", 0.8347, 0.1682, 0.9993], ["N", 0.1671, 0.6669, 0.0134], ["N", 0.3366, 0.0009, 0.013], ["N", 0.1665, 0.1668, 0.0145], ["N", 0.336, 0.501, 0.014], ["N", 0.5012, 0.833, 0.0136], ["N", 0.5042, 0.3361, 0.014], ["N", 0.6715, 0.6692, 0.0139], ["N", 0.8344, 0.0009, 0.013], ["N", 0.6689, 0.1664, 0.0137], ["N", 0.8339, 0.5004, 0.0124], ["N", 0.0015, 0.8329, 0.0136], ["N", 0.9976, 0.3333, 0.0141], ["Ga", 0.1664, 0.6665, 0.0546], ["Ga", 0.3338, 0.9997, 0.0546], ["Ga", 0.1661, 0.1663, 0.0553], ["Ga", 0.3339, 0.5005, 0.055], ["Ga", 0.5001, 0.8334, 0.0548], ["Ga", 0.5014, 0.3341, 0.055], ["Ga", 0.6679, 0.6672, 0.0549], ["Ga", 0.8336, 0.0006, 0.0544], ["Ga", 0.6673, 0.1669, 0.0546], ["Ga", 0.8334, 0.5002, 0.0539], ["Ga", 0.9998, 0.8329, 0.0546], ["Ga", 0.999, 0.3333, 0.055], ["N", 0.0, 0.5, 0.0684], ["N", 0.1667, 0.8333, 0.0684], ["N", 0.0, 0.0, 0.0684], ["N", 0.1667, 0.3333, 0.0684], ["N", 0.3333, 0.6667, 0.0684], ["N", 0.3333, 0.1667, 0.0684], ["N", 0.5, 0.5, 0.0684], ["N", 0.6667, 0.8333, 0.0684], ["N", 0.5, 0.0, 0.0684], ["N", 0.6667, 0.3333, 0.0684], ["N", 0.8333, 0.6667, 0.0684], ["N", 0.8333, 0.1667, 0.0684], ["Ga", 0.0, 0.5, 0.1098], ["Ga", 0.1667, 0.8333, 0.1098], ["Ga", 0.0, 0.0, 0.1098], ["Ga", 0.1667, 0.3333, 0.1098], ["Ga", 0.3333, 0.6667, 0.1098], ["Ga", 0.3333, 0.1667, 0.1098], ["Ga", 0.5, 0.5, 0.1098], ["Ga", 0.6667, 0.8333, 0.1098], ["Ga", 0.5, 0.0, 0.1098], ["Ga", 0.6667, 0.3333, 0.1098], ["Ga", 0.8333, 0.6667, 0.1098], ["Ga", 0.8333, 0.1667, 0.1098], ["N", 0.1667, 0.6667, 0.1233], ["N", 0.3333, 1.0, 0.1233], ["N", 0.1667, 0.1667, 0.1233], ["N", 0.3333, 0.5, 0.1233], ["N", 0.5, 0.8333, 0.1233], ["N", 0.5, 0.3333, 0.1233], ["N", 0.6667, 0.6667, 0.1233], ["N", 0.8333, 1.0, 0.1233], ["N", 0.6667, 0.1667, 0.1233], ["N", 0.8333, 0.5, 0.1233], ["N", 0.0, 0.8333, 0.1233], ["N", 1.0, 0.3333, 0.1233], ["Ga", 0.1667, 0.6667, 0.1647], ["Ga", 0.3333, 1.0, 0.1647], ["Ga", 0.1667, 0.1667, 0.1647], ["Ga", 0.3333, 0.5, 0.1647], ["Ga", 0.5, 0.8333, 0.1647], ["Ga", 0.5, 0.3333, 0.1647], ["Ga", 0.6667, 0.6667, 0.1647], ["Ga", 0.8333, 1.0, 0.1647], ["Ga", 0.6667, 0.1667, 0.1647], ["Ga", 0.8333, 0.5, 0.1647], ["Ga", 0.0, 0.8333, 0.1647], ["Ga", 1.0, 0.3333, 0.1647], ["N", 0.0, 0.5, 0.1782], ["N", 0.1667, 0.8333, 0.1782], ["N", 0.0, 0.0, 0.1782], ["N", 0.1667, 0.3333, 0.1782], ["N", 0.3333, 0.6667, 0.1782], ["N", 0.3333, 0.1667, 0.1782], ["N", 0.5, 0.5, 0.1782], ["N", 0.6667, 0.8333, 0.1782], ["N", 0.5, 0.0, 0.1782], ["N", 0.6667, 0.3333, 0.1782], ["N", 0.8333, 0.6667, 0.1782], ["N", 0.8333, 0.1667, 0.1782], ["Ga", 0.0, 0.5, 0.2196], ["Ga", 0.1667, 0.8333, 0.2196], ["Ga", 0.0, 0.0, 0.2196], ["Ga", 0.1667, 0.3333, 0.2196], ["Ga", 0.3333, 0.6667, 0.2196], ["Ga", 0.3333, 0.1667, 0.2196], ["Ga", 0.5, 0.5, 0.2196], ["Ga", 0.6667, 0.8333, 0.2196], ["Ga", 0.5, 0.0, 0.2196], ["Ga", 0.6667, 0.3333, 0.2196], ["Ga", 0.8333, 0.6667, 0.2196], ["Ga", 0.8333, 0.1667, 0.2196], ["N", 0.1667, 0.6667, 0.2331], ["N", 0.3333, 1.0, 0.2331], ["N", 0.1667, 0.1667, 0.2331], ["N", 0.3333, 0.5, 0.2331], ["N", 0.5, 0.8333, 0.2331], ["N", 0.5, 0.3333, 0.2331], ["N", 0.6667, 0.6667, 0.2331], ["N", 0.8333, 1.0, 0.2331], ["N", 0.6667, 0.1667, 0.2331], ["N", 0.8333, 0.5, 0.2331], ["N", 0.0, 0.8333, 0.2331], ["N", 1.0, 0.3333, 0.2331], ["H", 0.3333, 1.0, 0.2547], ["H", 0.1667, 0.1667, 0.2547], ["H", 0.3333, 0.5, 0.2547], ["H", 0.5, 0.8333, 0.2547], ["H", 0.6667, 0.6667, 0.2547], ["H", 0.6667, 0.1667, 0.2547], ["H", 0.8333, 0.5, 0.2547], ["H", 0.0, 0.8333, 0.2547], ["H", 1.0, 0.3333, 0.2547], ["In", 0.2198, 0.9958, 0.8124], ["O", 0.8205, 0.9967, 0.6851], ["O", 0.1938, 0.7687, 0.8532], ["O", 0.2926, 0.8724, 0.7944], ["O", 0.3207, 0.0821, 0.8501], ["Lu", 0.0103, 0.8495, 0.93], ["O", 0.5125, 0.3486, 0.6892], ["Lu", 0.367, 0.3876, 0.8217], ["O", 0.7808, 0.0439, 0.7433], ["O", 0.5221, 0.8424, 0.683], ["Lu", 0.9529, 0.4862, 0.7163], ["In", 0.3222, 0.9801, 0.6545], ["O", 0.6263, 0.1358, 0.7938], ["O", 0.8405, 0.1672, 0.85], ["Lu", 0.7584, 0.4512, 0.8175], ["O", 0.662, 0.8225, 0.961], ["In", 0.3637, 0.3904, 0.7067], ["O", 0.3238, 0.6505, 0.6329], ["O", 0.2012, 0.9977, 0.9075], ["O", 0.1766, 0.2234, 0.6933], ["O", 0.2985, 0.9328, 0.698], ["O", 0.0075, 0.497, 0.9602], ["O", 0.6731, 0.3437, 0.6304], ["O", 0.1757, 0.2919, 0.8467], ["O", 0.657, 0.3004, 0.8478], ["O", 0.9592, 0.6845, 0.7297], ["O", 0.492, 0.9964, 0.6326], ["In", 0.5652, 0.7908, 0.8718], ["Lu", 0.8271, 0.4895, 0.9363], ["In", 0.3351, 0.3503, 0.946], ["Lu", 0.8483, 0.853, 0.6582], ["O", 0.1458, 0.5207, 0.904], ["O", 0.005, 0.6667, 0.912], ["In", 0.6769, 0.1642, 0.9308], ["Lu", 0.2098, 0.158, 0.8778], ["O", 0.6767, 0.6771, 0.687], ["In", 0.0075, 0.6759, 0.6572], ["O", 0.4939, 0.922, 0.854], ["O", 0.1296, 0.6302, 0.6869], ["Lu", 0.5011, 0.6489, 0.7729], ["O", 0.4631, 0.1273, 0.746], ["In", 0.5811, 0.2299, 0.7118], ["O", 0.3367, 0.55, 0.689], ["Lu", 0.0276, 0.3297, 0.9295], ["O", 0.6693, 0.9786, 0.9096], ["In", 0.5666, 0.3333, 0.8829], ["O", 0.4201, 0.3694, 0.865], ["O", 0.0268, 0.861, 0.6765], ["Lu", 0.4939, 0.6658, 0.6558], ["In", 0.8641, 0.0275, 0.8751], ["O", 0.9976, 0.986, 0.9617], ["Lu", 0.0338, 0.5881, 0.8716], ["O", 0.6732, 0.3161, 0.9605], ["In", 0.9044, 0.8067, 0.8419], ["Lu", 0.9054, 0.9644, 0.7729], ["O", 0.8401, 0.1671, 0.9595], ["Lu", 0.3349, 0.7558, 0.7047], ["O", 0.8297, 0.5012, 0.6805], ["O", 0.2443, 0.3233, 0.9085], ["O", 0.5161, 0.0031, 0.9603], ["O", 0.8443, 0.3361, 0.9109], ["In", 0.0156, 0.3075, 0.8258], ["Lu", 0.8271, 0.3227, 0.6548], ["O", 0.1685, 0.8207, 0.631], ["O", 0.9934, 0.0098, 0.6304], ["Lu", 0.6708, 0.8635, 0.7183], ["In", 0.157, 0.1697, 0.6513], ["O", 0.0278, 0.0166, 0.7358], ["In", 0.661, 0.0077, 0.6563], ["O", 0.4907, 0.6626, 0.9076], ["O", 0.835, 0.6696, 0.9593], ["O", 0.9804, 0.3379, 0.7389], ["O", 0.1705, 0.3401, 0.6316], ["O", 0.0252, 0.9911, 0.8611], ["In", 0.172, 0.6679, 0.9369], ["O", 0.6725, 0.4963, 0.9096], ["O", 0.1704, 0.8417, 0.9605], ["Lu", 0.2837, 0.4821, 0.8783], ["O", 0.6747, 0.1681, 0.6836], ["In", 0.484, 0.2955, 0.7696], ["O", 0.0027, 0.8907, 0.8023], ["O", 0.3332, 0.674, 0.9615], ["O", 0.4219, 0.625, 0.8477], ["O", 0.9469, 0.1542, 0.7922], ["Lu", 0.6499, 0.4822, 0.6564], ["In", 0.6564, 0.6521, 0.9316], ["Lu", 0.9701, 0.174, 0.7128], ["O", 0.8227, 0.8303, 0.9111], ["O", 0.311, 0.2016, 0.7953], ["O", 0.8315, 0.6704, 0.6331], ["O", 0.5074, 0.5118, 0.6317], ["In", 0.6422, 0.1108, 0.8373], ["O", 0.7431, 0.8496, 0.8491], ["In", 0.8373, 0.9928, 0.9396], ["O", 0.9881, 0.3409, 0.6831], ["Lu", 0.7315, 0.5927, 0.726], ["O", 0.3408, 0.841, 0.9145], ["O", 0.5122, 0.5119, 0.962], ["Lu", 0.3091, 0.6977, 0.8226], ["Lu", 0.4776, 0.9498, 0.7728], ["O", 0.8169, 0.1586, 0.6303], ["O", 0.4878, 0.4617, 0.7421], ["O", 0.7221, 0.755, 0.7507], ["In", 0.4973, 0.8212, 0.9365], ["O", 0.3164, 0.1457, 0.6339], ["O", 0.4624, 0.7819, 0.7402], ["Lu", 0.3488, 0.0274, 0.9398], ["O", 0.9781, 0.1372, 0.9089], ["O", 0.6673, 0.8365, 0.6324], ["In", 0.1602, 0.4874, 0.6585], ["O", 0.0021, 0.5036, 0.632], ["Lu", 0.8319, 0.2319, 0.7714], ["In", 0.3335, 0.9403, 0.8772], ["O", 0.5129, 0.8113, 0.7969], ["O", 0.8753, 0.6113, 0.8458], ["O", 0.5017, 0.146, 0.9054], ["O", 0.1605, 0.3386, 0.9639], ["O", 0.5845, 0.4636, 0.7978], ["O", 0.3211, 0.5205, 0.7953], ["O", 0.8973, 0.3893, 0.8029], ["In", 0.0954, 0.8918, 0.7174], ["O", 0.1318, 0.5062, 0.8445], ["O", 0.7354, 0.398, 0.7365], ["O", 0.3382, 0.1815, 0.9633]]}, "definitions": "The barrier for holes is the channel's valence edge less the insulator's, and that for electrons is the insulator's conduction edge less the channel's. By our own rule, the glass's valence edge passes over one filled level for every 20 anions, which in oxides usually puts it 0.2 to 0.7 eV under the highest, and with nitrogen can put it further. Its conduction edge passes over up to as many empty levels that are spread over fewer than ten atoms.", "run_times": ["r²SCAN and HSE06 on the channel's crystal (4 atoms): 11 s on 16 vCPUs (Intel Xeon).", "melt, quench and vibrations of the glass with PET-MAD, 6 runs (110 atoms): 2,014 to 2,132 s each on 4 vCPUs (AMD EPYC).", "r²SCAN relaxation of the glass in the DFT code, 6 runs (110 atoms): 348 to 1,799 s each on 16 vCPUs (Intel Xeon).", "levels of the glass in the DFT code, once with HSE06 and twice with dielectric-dependent PBE0, 6 runs (110 atoms): 777 to 2,196 s each on 16 vCPUs (Intel Xeon).", "melt and quench of the insulator on the channel with PET-MAD, 10 runs (292 atoms): 897 to 1,682 s each on 16 vCPUs (AMD EPYC, Intel Xeon).", "r²SCAN relaxation of the stack in the DFT code, 10 runs (382 atoms): 546 to 1,204 s each on 16 vCPUs (Intel Xeon)."]}